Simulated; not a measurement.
{"formula": "Sc4RuAg", "space_group": "P4/mmm", "property": "Mössbauer parameters", "of": {"nucleus": "99Ru"}, "method": {"name": "r²SCAN", "program": "dft", "known_error": "In our tests its isomer shifts missed 11 measured ones by 0.06 mm/s on average, of a range of 1.9."}, "notes": ["The parameters are for atoms at rest. Velocities are for the γ ray of 89.4 keV. The coupling is eQVzz, for the excited level's tabulated quadrupole moment Q of +231 mb (Stone, IAEA, INDC(NDS)-0833, 2021).", "The hyperfine field rests on the calculated magnetic order, leaves out its orbital and dipolar parts, which can be as large, and isn't given as a value. In our tests on two oxides, with parallel spins, it was 0.9 and 2.9 times the measured one.", "The isomer shift is against Ru metal, from the density at the nucleus by a straight line that is fitted to the measured shifts of 11 sites. Four of those are complex ions, which we calculated in salts of our own choice. We haven't compared this nucleus's calculated couplings with measured ones.", "The gradients are those of the magnetic state, whose order, uneven filling of the orbitals or slight distortion can give a site a gradient or an asymmetry that the structure's symmetry forbids."], "caution": "The crystal's structure or ground state is in some doubt; see the notes after the results.", "values": {"sites": {"Ru": {"isomer_shift_mm_per_s": -0.04, "quadrupole_coupling_mm_per_s": 0.44, "Vzz_1e21_V_per_m2": 5.69, "asymmetry": 0, "Vzz_axis": "along c", "contact_hyperfine_field_T": null}}}, "structure": {"cell": {"a": 3.273, "c": 11.492}, "sites": [["Sc", "2g", 0, 0, 0.339], ["Sc", "2h", 0.5, 0.5, 0.131], ["Ru", "1a", 0, 0, 0], ["Ag", "1d", 0.5, 0.5, 0.5]], "relaxed_in": "r²SCAN", "starting_structure": "a calculated one from the Alexandria database"}, "ground_state": {"method": "r²SCAN", "program": "dft", "energy_above_hull_meV_per_atom": 79, "magnetic_order": "antiferromagnetic", "kind_of_order_is_decided_in_this_method": false}, "notes_on_the_results": {"notes": ["At Ru the calculation gives a contact hyperfine field of zero.", "By Löwdin's projections, Ru's d orbitals hold 7.60 electrons, and dxy + dx²−y² − (dxz + dyz)/2 − dz² is −0.08, with z along the axis of Vzz. These counts move charge from anions to cations, so they compare only between sites with like neighbours, and to about 0.03 electron. A positive imbalance makes Vzz more positive, but uneven p orbitals, which aren't counted, often outweigh it.", "The remaining notes are on the crystal's structure and ground state.", "The magnetic order is undecided, since a last start reached a state below the one that is given, and no other orders were tried there. DFT often gives a metal weak moments that the real one lacks, so this one's may not be real.", "Against the structure on which the magnetic orders were first compared, the lowest one's relaxation strains the crystal by up to 3.2% and shifts atoms by up to 0.06 Å.", "Relaxed from the opposed order's symmetrised structure and larger moments, the crystal reaches a state with parallel spins that lies 17.1 meV per magnetic atom below the state that is given. That shifts atoms by up to 0.03 Å, and the gain includes any tilts or other moves that come with it."]}, "run_times": {"this_property": ["r²SCAN single point with electric field gradients, 2 runs (6 atoms, spin-polarised): 43 s (1,536 k-points) and 84 s (3,240 k-points) on 16 vCPUs (AMD EPYC).", "r²SCAN single point (6 atoms, 726 k-points, spin-polarised): 59 s on 4 vCPUs (AMD EPYC).", "Together these used 38 vCPU-minutes."]}}